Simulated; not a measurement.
{"formula": "NiCu", "space_group": "P-6m2", "property": "orbital make-up of the electronic states", "method": {"name": "r²SCAN, with Löwdin's projections of the states", "program": "our DFT code", "known_error": "In our tests on 61 crystals, our DFT code and VASP agreed within 0.05 eV on a centre and 1 point on a share nine times in ten, but another choice of orbitals often changes a share by 10 to 60% of itself, and typically moves a centre by 0.1 eV, or by 0.3 for an early metal's d and 0.7 for a metal's p."}, "notes": ["Our DFT code projects the states on free atoms' orbitals, made orthogonal by Löwdin's method, and our own script averages over energy, so counts and shares are approximate.", "A shell's centre is the mean energy of the middle 80% of its filled states, over all its element's atoms, and its marks are the means around their 10% and 90% points. Its count includes its share of the bonds, so a formally empty shell has one too.", "Energies are from the Fermi level, and states are counted down to −12 eV. A shell may have gaps between its marks, so its centre is a mean and needn't be a level. Weight in a distant band can pull a mark far out, and the centre too.", "Densities of states are of both spins, and are converged to about 5%, except beside narrow peaks and in dips. Those at the Fermi level are averaged over about 0.1 eV, so beside a steep edge they take in its tail.", "The rest of the states lies in shells that aren't named, such as most elements' outer s, or in no orbital, as between the atoms. Most metals' empty p shells aren't projected on, so their neighbours' counts and shares take in part of that weight."], "caution": "The crystal's structure or ground state is in some doubt; see the notes after the results.", "values": {"filled_shells": {"Ni 3d": {"electrons_per_atom": 8.9, "centre_eV": -1.67, "lower_mark_eV": -3.8, "upper_mark_eV": -0.4}, "Cu 3d": {"electrons_per_atom": 9.8, "centre_eV": -2.92, "lower_mark_eV": -4.5, "upper_mark_eV": -1.2}}, "states_at_the_fermi_level_per_eV_per_atom": 0.58, "mean_states_per_eV_per_atom_in_ranges_from_the_fermi_level": {"−1.5 to 0 eV": 1.97, "−0.3 to 0 eV": 1.2, "0 to 0.3 eV": 0.55, "0 to 1.5 eV": 0.42}, "shares_at_the_fermi_level_percent": {"Ni 3d": 74, "Cu 3d": 9, "the rest": 17}, "states_at_the_fermi_level_per_eV_per_atom_of_its_element": {"Ni 3d": 0.86, "Cu 3d": 0.11}}, "structure": {"cell": {"a": 2.474, "c": 4.112}, "sites": [["Ni", "1a", 0, 0, 0], ["Cu", "1d", "1/3", "2/3", 0.5]], "relaxed_in": "r²SCAN", "starting_structure": "a calculated one from the Alexandria database"}, "ground_state": {"method": "r²SCAN", "program": "our DFT code", "energy_above_hull_meV_per_atom": 56, "magnetic_order": "antiferromagnetic", "kind_of_order_is_decided_in_this_method": false}, "notes_on_the_results": {"notes": ["Within 1.5 eV of the Fermi level the density of states, per eV and atom and averaged over about 0.1 eV, is highest (2.63) at −0.85 eV. Within 1.5 eV of the Fermi level it is lowest (0.29) at the upper end of that range.", "The remaining notes are on the crystal's structure and ground state.", "Another structure of this formula, one from the Materials Project in space group R-3m, lies 17 meV per atom below the crystal.", "The magnetic order is undecided, since the lowest states are too close to rank with confidence. DFT often gives a metal weak moments that the real one lacks, so this one's may not be real."]}, "run_times": {"this_property": ["Our DFT code, r²SCAN single point with density of states (4 atoms, 1,280 k-points, 7,200-point k-mesh for the density of states, spin-polarised): 35 s on 4 vCPUs (AMD EPYC)."]}}